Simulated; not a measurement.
{"formula": "C5H4N4O", "space_group": "P2_1/c", "property": "effective masses", "method": {"name": "r²SCAN+rVV10 without spin–orbit coupling or phonons, as the bare bands' conductivity masses, averaged over each edge's carriers at 300 K", "program": "The DFT code and BoltzTraP2 26.3.1"}, "notes": ["A carrier's mass is the harmonic mean over directions.", "The distance to the next band is the least at one k-point, among the states within 0.1 eV of the edge.", "Coordinates of k are in the reciprocal axes of the conventional cell.", "The remaining notes are on the crystal's structure and ground state.", "In a crystal of molecules, the gap in r²SCAN+rVV10 was typically 35 to 45% narrower than by G₀W₀ in our tests."], "caution": "Some of these results are doubtful; see the notes after them.", "values": {"electron_mass_mₑ": 4.2, "electron_masses_by_direction_mₑ": {"along c": 1.8, "normal to the bc plane": 7.2, "along b": 32}, "electron_density_of_states_mass_mₑ": 5.0, "effective_density_of_conduction_states_at_300_K_per_cm3": 2.8e+20, "conduction_bottom_at": "Γ", "distance_to_the_next_conduction_band_eV": 0.0, "hole_mass_mₑ": 7.8, "hole_masses_by_direction_mₑ": {"along b": 6.7, "normal to the bc plane": 7.5, "along c": 9.9}, "hole_density_of_states_mass_mₑ": 8.4, "effective_density_of_valence_states_at_300_K_per_cm3": 6.1e+20, "valence_top_at": "near k = (0.4, 0, 0.36)", "distance_to_the_next_valence_band_eV": 0.0}, "structure": {"cell": {"a": 3.67, "b": 20.728, "c": 6.986, "beta": 95.22}, "sites": [["C", "4e", 0.0481, 0.0867, 0.0902], ["C", "4e", 0.0926, 0.0557, 0.2661], ["C", "4e", 0.1909, 0.1488, 0.0662], ["C", "4e", 0.2862, 0.0901, 0.4143], ["C", "4e", 0.415, 0.1519, 0.3746], ["H", "4e", 0.0203, 0.5082, 0.2111], ["H", "4e", 0.1031, 0.5646, 0.5328], ["H", "4e", 0.1505, 0.1723, 0.9275], ["H", "4e", 0.3948, 0.7412, 0.3589], ["O", "4e", 0.2228, 0.7256, 0.9179], ["N", "4e", 0.3871, 0.0761, 0.6033], ["N", "4e", 0.3761, 0.1825, 0.206], ["N", "4e", 0.4162, 0.6713, 0.955], ["N", "4e", 0.4318, 0.6253, 0.8207]], "relaxed_in": "r²SCAN+rVV10", "starting_structure": "a measured one from the Crystallography Open Database"}, "ground_state": {"method": "r²SCAN+rVV10", "program": "dft", "energy_above_hull_meV_per_atom": 407, "magnetic_order": "none"}, "notes_on_the_results": {"notes": ["HSE06 puts the valence top at zone-boundary point k = (0.5, 0, 0), so the holes' masses may differ from these.", "The interpolation failed our checks on a uniform k-mesh of 120 points, so these masses are from one of 288, with any finer points near the band edges.", "The remaining notes are on the crystal's structure and ground state.", "Another structure of this formula, a measured one (COD 2214388) in space group P2_1/c too, made of separate C₅H₄ON₄ molecules whose atoms are bonded differently, lies 272 meV per atom below the crystal."], "on_the_method": {"known_error": "We have no test on crystals of molecules or on bands as narrow as its electrons' and holes', whose masses depend strongly on the functional, and whose real carriers often hop as small polarons."}}, "run_times": {"this_property": ["r²SCAN+rVV10 single point with band energies, 12 runs (56 atoms, 18 k-points): from 5 s (bands at 1 k-point) to 2.5 min (bands at 320 k-points) on 16 vCPUs, summing to 8.6 min.", "BoltzTraP2, band interpolation and Boltzmann transport, 2 runs (56 atoms, 13 bands): 5 s (389 irreducible k-points) and 19 s (1,458 irreducible k-points) on 4 vCPUs (AMD EPYC).", "Together these used 2.3 vCPU-hours."]}}